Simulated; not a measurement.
{"title": "Oxidant's insertion, on hydroxylated monoclinic ZrO₂(-111), with 4.5 bridging OH per nm²: first Zr(NEtMe)₄ binds at O–H and loses NEtMe as HNEtMe; and in this step O₃ enters a C–H bond of the grafted group's NEtMe", "sort": "oxidant's insertion", "process": "Steps of this sort occur in a co-reactant's half-cycle of atomic layer deposition. These molecules and this surface are one of many combinations that were calculated for comparison, and need not be a working process.", "equation": "O–Zr(NEtMe)₃* + O₃ → O–Zr(NEtMe)₂(NMeCHMe–OOOH)*", "notation": "A star marks what is bound to the surface. The atoms before a grafted atom count the surface's hydrogens that its ligands have taken, and it may be bonded to more. NEtMe is ethylmethylamido.", "surface": "hydroxylated monoclinic ZrO₂(-111), with 4.5 bridging OH per nm², carrying the product of O–H* + Zr(NEtMe)₄ → O–Zr(NEtMe)₃* + HNEtMe. Its Zr atom is bonded to two O of the face's own", "molecules": ["Zr(NEtMe)₄, tetrakis(ethylmethylamido)zirconium (TEMAZ)", "O₃, ozone"], "series": [{"series": "on several surfaces: first Zr(NEtMe)₄ binds at X–H and loses NEtMe as HNEtMe; and in this step O₃ enters a C–H bond of the grafted group's NEtMe", "what_changes": "the surface", "here": "hydroxylated monoclinic ZrO₂(-111), with 4.5 bridging OH per nm²"}, {"series": "on hydroxylated monoclinic ZrO₂(-111), with 4.5 bridging OH per nm²: first ZrL₄ binds at O–H and loses L as HL; and in this step O₃ enters a C–H bond of the grafted group's L", "what_changes": "the ligand L", "here": "NEtMe"}], "method": {"slab": "The slab was cut from the bulk crystal, with 3 trilayers, of which the lowest is held. Water was split on it, at places that were sought with the learned potential PET-MAD and ranked in r²SCAN+rVV10. Its back has the same ending, which is held too. The cell has r²SCAN+rVV10's own lattice constants. Every OH bridges two Zr, whereas half of those on the like face of HfO₂ are terminal, so the two differ in their sites as well as their cation. For this record DFT relaxed all but the 45 held atoms of the slab's 162 (Zr₃₇C₉H₃₅N₃O₇₈), in a periodic cell of 11.97 by 12.18 Å at 114° (1.33 nm²) that is 30 Å high.", "dft": "Plane-wave PAW DFT in our DFT code, with a cutoff of 540 eV (around which the plane waves fade out), the Γ point alone, Gaussian smearing of 0.01 eV and a dipole correction. Each gas is one molecule in a box, at the same cutoff. Structures were converged on r²SCAN+rVV10's own forces, to 0.03 eV/Å unless a doubt says otherwise, by our optimiser, in which a learned potential only chooses the next point. Each energy is then a single point with a search for lower electronic states, magnetic ones included. The values in HSE06-D3(BJ), rev-vdW-DF2 and RPBE are such single points on r²SCAN+rVV10's structures, and not those methods' own minima or saddles. RPBE has no dispersion term, so can put a state that dispersion binds, as it does a large adsorbed molecule, far too high.", "search": "Paths were searched with the potential PET-MAD (PET-MAD-S 1.6, learned from r²SCAN without spin), with D3(BJ) added. From 6 choices of reacting atoms it relaxed 336 poses with the bonds half made, tried to climb from 56 of them to saddles, and drove the bonds from 30 other starts, and found 5 paths, repeats included. A second learned potential made 160 further searches for saddles and relaxed 200 poses of the adsorbed gas. 5 of the lowest paths were then tried in DFT. The record gives one that runs downhill from the gas if there is one, and otherwise the lowest, preferring those without side reactions. Each saddle has a negative curvature in DFT, and was followed down on both sides. A lower path, or another reaction altogether, may exist. Any barrier between the gas and the path's start wasn't searched for in DFT.", "zero_point_terms": "They are harmonic, from the vibrations of 11 atoms at and around the reacting bonds, with all the others held. Each is for r²SCAN+rVV10's own states, and needn't suit a method whose value is between others."}, "known_errors": ["This sort of step hasn't been checked against measurements. Where 17 of our saddles' energies from the gas were set against experiments, mostly for small molecules on silicon and metals, r²SCAN+rVV10 was off by 0.38 eV on average (70% of their mean size), and too low in 16. On the same structures the error was 0.30 eV (55%) in rev-vdW-DF2, 0.28 eV (51%) in RPBE.", "In 97 random steps of this kind, searched with one potential, a second search with twice the tries found a path more than 0.1 eV lower, or one with no barrier, in 16, where barriers averaged 0.9 eV. Three slower ones hadn't ended, and neither search can find a mechanism that wasn't among its routes.", "On our structures, mostly of non-metals, VASP's single points repeated 133 of r²SCAN+rVV10's barriers to 0.008 eV on average (1% of their mean size), and 159 reaction energies to 0.012 eV (1%). A finer k-mesh moved such values by under 0.01 eV on average (under 1%), and by 0.17 eV at most.", "Energies are electronic ones, extrapolated to no smearing, with no zero-point, thermal or entropy terms and no spin–orbit coupling. They hold for this slab and coverage, and the slab's size wasn't varied for this case."], "doubts": ["Ozone is partly a diradical, which one determinant describes poorly, so its barriers are less sure than the others'.", "Some of these results are doubtful; see the notes after them."], "reacting_bonds": {"site_and_mechanism": "at a CH₂ bonded to one C and one N", "bonds_to_form": ["C128–O163", "H135–O165"], "bonds_to_break": ["C128–H135"]}, "outcome": "One saddle was found on the path.", "values": [{"quantity": "barrier", "definition": "The energy of the saddle less that of the adsorbed complex. The path itself starts 0.14 eV above the latter, and no barrier between those two was calculated.", "eV": null}, {"quantity": "saddle's energy from the gas", "definition": "The energy of the saddle less that of the reactants apart. It's negative where the saddle lies below the gas's level.", "eV": {"r²SCAN+rVV10": -0.53, "HSE06-D3(BJ)": -0.18, "rev-vdW-DF2": -0.52, "RPBE": -0.14}, "agreement": "The slab's 3 methods with dispersion agree on the sign, and span 0.35 eV, or 66% of r²SCAN+rVV10's value. RPBE, without dispersion, has the same sign as r²SCAN+rVV10.", "zero_point_term_to_add_eV": {"r²SCAN+rVV10": -0.09}}, {"quantity": "reverse barrier", "definition": "The energy of the saddle less that of the path's end.", "eV": {"r²SCAN+rVV10": 2.14, "HSE06-D3(BJ)": 2.39, "rev-vdW-DF2": 1.78, "RPBE": 1.26}, "agreement": "The slab's 3 methods with dispersion span 0.61 eV, or 29% of r²SCAN+rVV10's value.", "zero_point_term_to_add_eV": {"r²SCAN+rVV10": -0.21}}, {"quantity": "adsorption energy, with the surface already a radical", "definition": "The energy of the adsorbed complex less that of the reactants apart. In that state the surface already has unpaired spins, so the gas isn't merely adsorbed. Only places near the reacting sites were searched.", "eV": null}, {"quantity": "reaction energy", "definition": "The energy of the path's end less that of the reactants apart. It's negative where the step releases energy. The product is the minimum in which this path ends, and may not be the lowest.", "eV": {"r²SCAN+rVV10": -2.67, "HSE06-D3(BJ)": -2.58, "rev-vdW-DF2": -2.3, "RPBE": -1.4}, "agreement": "The slab's 3 methods with dispersion agree on the sign, and span 0.37 eV, or 14% of r²SCAN+rVV10's value. RPBE, without dispersion, has the same sign as r²SCAN+rVV10.", "zero_point_term_to_add_eV": {"r²SCAN+rVV10": 0.12}}, {"quantity": "reaction energy to the lowest product found", "definition": "The same equation's energy, to the lowest product of a separate search over sites and conformers, which a learned potential proposed and DFT relaxed. No path to that product was calculated. This case's series take this value. Its route or site, before it relaxed: at a CH₂ bonded to one C and one N. In it C140 is bonded to H146, N141, O163 and C139; H147 is bonded to O165; O163 is bonded to O164, C140 and Zr103; O165 is bonded to H147 and O164.", "eV": {"r²SCAN+rVV10": -2.96, "HSE06-D3(BJ)": -2.85, "rev-vdW-DF2": -2.59, "RPBE": -1.67}, "agreement": "The slab's 3 methods with dispersion agree on the sign, and span 0.37 eV, or 13% of r²SCAN+rVV10's value. RPBE, without dispersion, has the same sign as r²SCAN+rVV10."}], "rate_constants": {"about": "log₁₀ of rates in s⁻¹ over one saddle at one site, by harmonic transition-state theory. Each takes its method's energies, and r²SCAN+rVV10's quantum vibrations of the atoms that the zero-point terms cover, with those under 50 cm⁻¹ raised to that. The spread is that of the methods with dispersion. It isn't the whole error, since tunnelling, other paths, anharmonic motion and the other atoms' entropy are left out. None is given where a barrier is too low for the theory, or from a molecule that the method binds by under 3kT. They haven't been checked against measurements, and aren't rates of growth or etching.", "tables": [{"of": "From the gas over the saddle. It's for a free site and an ideal gas at 1 Torr, and holds while adsorbed molecules mostly desorb again. None is given where they would mostly fill the site.", "rates": [{"celsius": 200, "log10_per_second": {"r²SCAN+rVV10": null, "HSE06-D3(BJ)": 4.7, "rev-vdW-DF2": null, "RPBE": 4.3}}, {"celsius": 300, "log10_per_second": {"r²SCAN+rVV10": null, "HSE06-D3(BJ)": 4.3, "rev-vdW-DF2": null, "RPBE": 4.0}}, {"celsius": 400, "log10_per_second": {"r²SCAN+rVV10": null, "HSE06-D3(BJ)": 4.1, "rev-vdW-DF2": null, "RPBE": 3.8}}]}, {"of": "Backwards from the path's end over the saddle.", "rates": [{"celsius": 100, "log10_per_second": {"r²SCAN+rVV10": -11.5, "HSE06-D3(BJ)": -15.0, "rev-vdW-DF2": -6.7, "RPBE": 0.3}, "spread_in_decades": 8.3}, {"celsius": 200, "log10_per_second": {"r²SCAN+rVV10": -5.8, "HSE06-D3(BJ)": -8.6, "rev-vdW-DF2": -2.1, "RPBE": 3.5}, "spread_in_decades": 6.5}, {"celsius": 300, "log10_per_second": {"r²SCAN+rVV10": -2.1, "HSE06-D3(BJ)": -4.4, "rev-vdW-DF2": 1.0, "RPBE": 5.6}, "spread_in_decades": 5.4}, {"celsius": 400, "log10_per_second": {"r²SCAN+rVV10": 0.5, "HSE06-D3(BJ)": -1.4, "rev-vdW-DF2": 3.2, "RPBE": 7.1}, "spread_in_decades": 4.6}]}]}, "notes": ["Where two minima follow each other on the path, the saddle between them wasn't located. They can differ in conformation or in bonding."], "states": {"about": "All of these are r²SCAN+rVV10's, unless a key names another method. An atom's number is its place in the cell, and a bonded neighbour is any atom within about 1.3 times the sum of the covalent radii, which at a saddle can be a mere contact. Energies count from the surface before the step, with any arriving gas far away. An imaginary wavenumber is from DFT's curvature along a direction that the optimiser's model gave, so its size is a lower limit. Atoms' moments are Hirshfeld's. A slab's gap and edges are those of the whole thin slab at its k-points, surface states and underside included, so they aren't the material's own. Where a molecule has no bound empty level, its LUMO is a state of its box. The dipole is the whole cell's, and is positive where its positive end is on top.", "in_order": [{"state": "the surface before the step", "is": "a minimum", "lengths_Å": {"C128–H135": 1.1}, "bonded_neighbours_Å": {"C128": "H134 1.10, H135 1.10, N129 1.45, C127 1.52", "H135": "C128 1.10"}, "bader_charges_e": {"C128": 0.41, "H135": -0.04}, "gap_eV": {"r²SCAN+rVV10": 3.07, "HSE06-D3(BJ)": 4.06}, "band_edges_from_the_vacuum_eV": {"r²SCAN+rVV10": {"highest_filled": -4.89, "lowest_empty": -1.81}, "HSE06-D3(BJ)": {"highest_filled": -5.48, "lowest_empty": -1.42}}, "dipole_e_Å": 0.23}, {"state": "the arriving gas", "is": "a molecule of O₃", "bonded_neighbours_Å": {"O163": "O164 1.27", "O165": "O164 1.27"}, "bader_charges_e": {"O163": -0.1, "O165": -0.1}, "moments_muB": {"molecule": 0.0, "O163": 0.34, "O165": -0.34}, "homo_lumo_gap_eV": {"r²SCAN+rVV10": 2.37, "HSE06-D3(BJ)": 4.42}}, {"state": "the adsorbed complex", "is": "a minimum off the path, the lowest that was found with the gas whole, which may lie at another site", "energy_eV": -0.72, "lengths_Å": {"O163–H123": 1.7, "O165–H134": 1.77}, "bonded_neighbours_Å": {"H123": "O117 0.99", "H134": "C128 1.14", "O163": "O164 1.33", "O165": "O164 1.30"}, "bader_charges_e": {"H123": 0.64, "H134": 0.12, "O163": -0.36, "O165": -0.28, "sum over the atoms from the gas": -0.54}, "moments_muB": {"cell": 0.0, "N129": -0.32, "O163": 0.25, "O164": 0.23}, "gap_eV": {"r²SCAN+rVV10": 0.78, "HSE06-D3(BJ)": 1.25}, "dipole_e_Å": 0.04}, {"state": "the path's start", "is": "a minimum", "energy_eV": -0.58, "lengths_Å": {"C128–O163": 3.73, "H135–O165": 1.76, "C128–H135": 1.13}}, {"state": "the saddle", "is": "a saddle", "energy_eV": -0.53, "lengths_Å": {"C128–O163": 3.58, "H135–O165": 1.33, "C128–H135": 1.26}, "angles_deg": {"H135–C128–O163": 38, "C128–H135–O165": 176}, "imaginary_wavenumber_per_cm": 541, "bonded_neighbours_Å": {"C128": "H134 1.10, H135 1.26, N129 1.38, C127 1.51", "H135": "C128 1.26", "O163": "O164 1.31", "O165": "O164 1.35"}, "bader_charges_e": {"C128": 0.38, "H135": 0.29, "O163": -0.32, "O165": -0.36, "sum over the atoms from the gas": -0.6}, "moments_muB": {"cell": 0.0, "O163": 0.21, "O164": 0.13, "N129": -0.11}, "gap_eV": {"r²SCAN+rVV10": 1.42, "HSE06-D3(BJ)": 2.25}, "dipole_e_Å": -0.57}, {"state": "intermediate 1", "is": "a minimum", "energy_eV": -0.89, "lengths_Å": {"C128–O163": 3.81, "H135–O165": 0.98, "C128–H135": 2.13}, "bonded_neighbours_Å": {"C128": "H134 1.09, N129 1.32, C127 1.48", "H135": "O165 0.98", "O163": "O164 1.29", "O165": "H135 0.98, O164 1.56"}, "bader_charges_e": {"C128": 0.55, "H135": 0.52, "O163": -0.33, "O165": -0.65, "sum over the atoms from the gas": -0.98}, "moments_muB": {"cell": 0.0, "O163": 0.3, "C128": -0.23, "O164": 0.2}, "gap_eV": {"r²SCAN+rVV10": 0.48, "HSE06-D3(BJ)": 0.77}, "dipole_e_Å": -0.68}, {"state": "the path's end", "is": "a minimum", "energy_eV": -2.67, "lengths_Å": {"C128–O163": 1.5, "H135–O165": 1.01, "C128–H135": 2.96}, "bonded_neighbours_Å": {"C128": "H134 1.10, N129 1.43, O163 1.50, C127 1.51", "H135": "O165 1.01", "O163": "O164 1.41, C128 1.50", "O165": "H135 1.01, O164 1.45"}, "bader_charges_e": {"C128": 0.77, "H135": 0.64, "O163": -0.48, "O165": -0.69, "sum over the atoms from the gas": -1.22}, "gap_eV": {"r²SCAN+rVV10": 3.43, "HSE06-D3(BJ)": 4.46}, "dipole_e_Å": 0.24}]}, "structures": {"about": "Positions in Å of the reacting groups and the atoms that hold them, with the vacuum along +z. The slab is periodic in its plane, so two bonded atoms may be printed a cell apart. The minima and saddles are r²SCAN+rVV10's.", "the path's start": "C127 -0.02 -1.57 19.24; C128 1.17 -2.05 20.05; N129 2.40 -2.15 19.33; H134 1.31 -1.43 20.95; H135 0.92 -3.07 20.48; O163 2.89 -5.08 21.37; O164 1.79 -4.81 22.02; O165 0.74 -4.62 21.28", "the saddle": "C127 -0.02 -1.38 19.26; C128 1.17 -1.92 20.02; N129 2.36 -2.09 19.34; H134 1.30 -1.46 21.01; H135 0.80 -3.05 20.43; O163 2.45 -4.98 21.35; O164 1.32 -4.56 21.86; O165 0.40 -4.20 20.94", "the path's end": "C127 0.07 -0.29 19.08; C128 0.62 -1.59 19.62; N129 1.91 -1.95 19.13; H134 0.65 -1.55 20.72; H135 -0.17 -2.44 16.90; O163 -0.38 -2.70 19.47; O164 -1.34 -2.41 18.47; O165 -0.93 -3.03 17.22"}, "notes_on_the_results": {"doubts": ["In the adsorbed complex the surface's own atoms have moments of 0.5 μB in all, where they had almost none. So an electron has already passed, or a bond has opened, and any value that counts from that state isn't from the unreacted gas.", "Another proposed path, which might be lower, came to nothing in DFT. A fragment took another site first.", "One of the potential's lowest adsorbed complexes reacted as DFT relaxed it, by this step or another, so there may be a way with no barrier, or a deeper well before the saddle."]}, "run_times": ["search for the lowest product with the learned potential PET-MAD and D3(BJ), 2 runs (165 to 175 atoms): 983 to 1,092 s each on 16 vCPUs (AMD EPYC).", "first guesses at the step's saddles with the learned potential PET-MAD and D3(BJ), 3 runs (165 to 175 atoms): 598 to 876 s each on 16 vCPUs (AMD EPYC, Intel Xeon).", "relaxations with a learned potential, and not DFT, 4 runs (162 to 165 atoms): 33 to 61 s each on one shared H100.", "checks of the proposed structures with the learned potential PET-MAD and D3(BJ), 4 runs (165 to 175 atoms): 33 to 455 s each on 8 vCPUs (AMD EPYC, Intel Xeon).", "r²SCAN+rVV10 relaxation in our DFT code, with the learned potential PET-MAD choosing the steps, 18 runs (126 to 165 atoms): 37 to 1,131 s each on 16 vCPUs (AMD EPYC, Intel Xeon).", "r²SCAN+rVV10 single point in our DFT code, with a search for lower electronic states, 22 runs (126 to 165 atoms): 74 to 956 s each on 16 vCPUs (AMD EPYC, AMD EPYC 9755, Intel Xeon, Intel Xeon 6975P-C).", "r²SCAN+rVV10 relaxation of a molecule in our DFT code, with the learned potential PET-MAD choosing the steps (49 atoms): 73 s on 16 vCPUs (AMD EPYC).", "r²SCAN+rVV10 single point of a molecule in our DFT code, with a search for lower electronic states (49 atoms): 75 s on 16 vCPUs (AMD EPYC).", "relaxations with the learned potential PET-MAD and D3(BJ) (162 atoms): 322 s on 16 vCPUs (AMD EPYC).", "search for the step's paths with the learned potential PET-MAD and D3(BJ), 2 runs (165 atoms): 13,854 to 21,691 s each on 16 vCPUs (AMD EPYC).", "searches for saddles and their ends with a learned potential, and not DFT, 6 runs (165 atoms): 39 to 574 s each on one shared H100.", "turning groups about their bonds, with no energies, 2 runs: 4 to 5 s each on 4 vCPUs (AMD EPYC, Intel Xeon).", "r²SCAN+rVV10 relaxation of a molecule in our DFT code, with the learned potential PET-MAD choosing the steps, 2 runs (3 atoms): 18 to 55 s each on 8 vCPUs (AMD EPYC).", "r²SCAN+rVV10 single point of a molecule in our DFT code, with a search for lower electronic states, 2 runs (3 atoms): 31 to 55 s each on 8 vCPUs (AMD EPYC).", "r²SCAN+rVV10 search for saddles and their ends in our DFT code, with the learned potential PET-MAD choosing the steps, 2 runs (165 atoms): 8,696 to 54,022 s each on 16 vCPUs (AMD EPYC, Intel Xeon).", "rev-vdW-DF2 single point in our DFT code, with a search for lower electronic states, 4 runs (162 to 165 atoms): 80 to 224 s each on 16 vCPUs (AMD EPYC, Intel Xeon).", "RPBE single point in our DFT code, with a search for lower electronic states, 4 runs (162 to 165 atoms): 77 to 188 s each on 16 vCPUs (AMD EPYC, AMD EPYC 9755, Intel Xeon).", "HSE06-D3(BJ) single point in our DFT code, with a search for lower electronic states, 3 runs (165 atoms): 21 to 28 s each on one H100.", "ωB97M-V single point in our DFT code, with a search for lower electronic states, 2 runs (165 atoms): 44 to 53 s each on one H100.", "rev-vdW-DF2 single point of a molecule in our DFT code, with a search for lower electronic states (3 atoms): 19 s on 8 vCPUs (AMD EPYC).", "RPBE single point of a molecule in our DFT code, with a search for lower electronic states (3 atoms): 10 s on 8 vCPUs (AMD EPYC).", "HSE06-D3(BJ) single point of a molecule in our DFT code, with a search for lower electronic states (3 atoms): 12 s on 8 vCPUs (AMD EPYC).", "ωB97M-V single point of a molecule in our DFT code, with a search for lower electronic states (3 atoms): 31 s on 8 vCPUs (AMD EPYC).", "HSE06-D3(BJ) single point in our DFT code, with a search for lower electronic states (162 atoms): 25 s on one H200.", "ωB97M-V single point in our DFT code, with a search for lower electronic states (162 atoms): 40 s on one H200.", "r²SCAN+rVV10 force constants by finite differences in our DFT code, 8 runs (162 to 165 atoms): 809 to 5,835 s each on 16 vCPUs (AMD EPYC, AMD EPYC 9755, Intel Xeon, Intel Xeon 6975P-C).", "r²SCAN+rVV10 force constants by finite differences in our DFT code (3 atoms): 103 s on 8 vCPUs (AMD EPYC).", "rev-vdW-DF2 single points on 4 structures in our DFT code, with a search for lower electronic states (165 atoms): 883 s on 16 vCPUs (Intel Xeon 6975P-C).", "RPBE single points on 4 structures in our DFT code, with a search for lower electronic states (165 atoms): 364 s on 16 vCPUs (AMD EPYC).", "HSE06-D3(BJ) single points on 4 structures in our DFT code, with a search for lower electronic states (165 atoms): 84 s on one H100."]}